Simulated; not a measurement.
{"formula": "Li2CeNpSe4", "space_group": "P2/m", "property": "band gap", "method": {"name": "HSE06, without phonons or spin–orbit coupling", "program": "dft", "known_error": "We have no test on such magnets, and in our tests on four magnetic dioxides of actinides HSE06 missed the measured gap by 0.3 eV on average."}, "notes": ["The least direct gap is taken within one spin.", "Spin–orbit coupling, which is left out, splits a partly filled f shell, and may change this gap markedly.", "Coordinates of k are in the reciprocal axes of the conventional cell.", "The remaining notes are on the crystal's structure and ground state.", "r²SCAN leaves the 4f electron of trivalent Ce at the Fermi level, which can make an insulator a metal. A partly filled 4f shell has several states in r²SCAN, and a calculation can end in one that is up to 0.1 eV per atom above the lowest.", "A partly filled 5f shell has several states in r²SCAN, and a calculation can end in one that is up to 0.1 eV per atom above the lowest, with another gap and another ranking of the magnetic orders.", "The ground state's moments on neptunium are the spins alone, without the orbital moments that spin–orbit coupling brings. The real moments on neptunium, and their order, may be quite different, or they may vanish.", "r²SCAN puts the filled 5f levels of neptunium too high and the empty ones too low, so the real gap may be much wider than r²SCAN's.", "r²SCAN can choose the wrong magnetic order, or give one to a crystal that really has none."], "caution": "Some of these results are doubtful; see the notes after them.", "structure": {"cell": {"a": 6.95, "b": 4.219, "c": 7.314, "beta": 110.44}, "sites": [["Li", "1a", 0, 0, 0], ["Li", "1f", 0, 0.5, 0.5], ["Ce", "1e", 0.5, 0.5, 0], ["Np", "1g", 0.5, 0, 0.5], ["Se", "2m", 0.242, 0, 0.7446], ["Se", "2n", 0.2431, 0.5, 0.2503]], "relaxed_in": "r²SCAN", "starting_structure": "a calculated one from the Alexandria database"}, "values": {"band_gap_eV": 1.37, "gap_type": "indirect", "valence_top_at": "zone-boundary point k = (0.5, 0, 0)", "conduction_bottom_at": "zone-boundary point k = (0.5, 0.5, −0.5)", "least_direct_gap_eV": 1.5, "least_direct_gap_at": "Γ", "band_gap_with_spin_orbit_eV": null}, "ground_state": {"method": "r²SCAN", "program": "dft", "energy_above_hull_meV_per_atom": 3, "band_gap_eV": 0.57, "band_gap_with_spin_orbit_eV": 0.51, "magnetic_order": "ferromagnetic", "kind_of_order_is_decided_in_this_method": false}, "notes_on_the_results": {"notes": ["Both edges belong to the majority spin.", "HSE06's state is the lower of two that were found with the d or f orbitals filled differently, by 32 meV per atom.", "HSE06 with spin–orbit coupling isn't set up here for magnets. The change that the coupling makes in r²SCAN would leave a gap of 1.30 eV, but what it does to this partly filled shell there needn't hold in HSE06.", "The remaining notes are on the crystal's structure and ground state.", "The magnetic order is undecided, since the states that were compared may fill their orbitals differently."]}, "run_times": {"this_property": ["HSE06 single point with band energies, 2 runs (8 atoms, 45 k-points, bands at 7 k-points, spin-polarised): 3.9 to 7.7 min each on 16 vCPUs (Intel Xeon).", "PBEsol+U single point, with its SCF unconverged (8 atoms, 18 k-points, spin-polarised): 62 s on 4 vCPUs (Intel Xeon).", "PBEsol+U single point, 2 runs (8 atoms, 18 k-points, spin-polarised): 12 s to 3.7 min each on 4 vCPUs (Intel Xeon).", "PBEsol+U search for the lowest filling of the orbitals (8 atoms, 18 k-points, spin-polarised, light settings): 1.8 min on 4 vCPUs (Intel Xeon).", "Together these used 3.5 vCPU-hours."]}}